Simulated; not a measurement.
{"formula": "Ce2Rh2Tl", "space_group": "P4/mbm", "property": "relaxed structure and formation energy", "method": {"name": "r²SCAN", "program": "our DFT code", "known_error": "On alloys and other crystals with few anions or none in our tests, it missed measured formation enthalpies by 0.05 eV per atom and volumes by 1.5% on average. Its competing phases and elements may have used any of our builds. Put on one zero, their energies agreed within 0.13 meV per atom in nine of ten, but about one magnetic run in fifty ended in another state."}, "notes": ["A learned potential took the relaxation's first steps, and DFT finished it. No distortion of lower symmetry was looked for, except any that an order of spins or orbitals brings, so the crystal may be unstable against one.", "The values with spin–orbit coupling rest on a further run, with no atom moved and the spins started along c. All the others leave it out. In our tests on six compounds, our DFT code and VASP differed by 0.01 eV per atom on average in the coupling's effect on the formation energy.", "The hull is built from a list of measured and predicted phases of these elements, in the same method. Most of those were relaxed by a learned potential and then loosely by DFT, which in a few left the potential's cell as it was.", "In our tests the cohesive energies of 22 transition metals missed by 0.4 eV per atom on average, and a compound carries its elements' errors in proportion.", "Without spin–orbit coupling, which lowers free atoms of Tl, Pb, Bi and Po, the cohesive energy is too high.", "The states at the Fermi level are averaged over about 0.1 eV.", "The formation energy is relative to fcc Ce, fcc Rh and hcp Tl.", "Our list of phases has no other structure of this formula, so none was compared.", "r²SCAN leaves the 4f electron of trivalent Ce at the Fermi level, which can make an insulator a metal. A partly filled 4f shell has several states in r²SCAN, and a calculation can end in one that is up to 0.1 eV per atom above the lowest.", "The moment on Ce is the spin alone, without the orbital moment, which opposes the spin and is usually larger."], "caution": "Some of these results are doubtful; see the notes after them.", "structure": {"cell": {"a": 7.706, "c": 3.664}, "sites": [["Ce", "4g", 0.1718, 0.6718, 0], ["Rh", "4h", 0.3655, 0.8655, 0.5], ["Tl", "2b", 0, 0, 0.5]], "relaxed_in": "r²SCAN", "before_relaxation": {"source": "a calculated one from the Alexandria database", "space_group": "P4/mbm", "cell": {"a": 7.744, "c": 3.683}, "sites": [["Ce", "4g", 0.1696, 0.6696, 0], ["Rh", "4h", 0.3657, 0.8657, 0.5], ["Tl", "2b", 0, 0, 0.5]]}}, "values": {"formation_energy_eV_per_atom": -0.729, "energy_above_hull_meV_per_atom": 0, "cohesive_energy_eV_per_atom": 4.91, "band_gap_eV": 0.0, "states_at_fermi_level_per_eV_per_atom": 1.24, "unenhanced_sommerfeld_coefficient_mJ_per_K2_per_mol_of_atoms": 2.93, "density_g_per_cm3": 10.54, "volume_Å3_per_atom": 21.76, "magnetic_order": "antiferromagnetic", "kind_of_order_is_decided_in_this_method": false, "net_moment_μB_per_formula_unit": 0.0, "formation_energy_with_spin_orbit_eV_per_atom": -0.751, "band_gap_with_spin_orbit_eV": 0.0, "states_at_fermi_level_with_spin_orbit_per_eV_per_atom": 1.38, "dimensions_of_bonding": 3, "is_polar": false, "nearest_neighbours_Å": {"Ce–Rh": 2.79, "Rh–Tl": 3.0}, "neighbours": {"Ce": "6 Rh (2 at 2.79 and 4 at 3.00 Å), 4 Tl at 3.39 Å and 3 Ce (2 at 3.66 and 1 at 3.75 Å)", "Rh": "6 Ce (2 at 2.79 and 4 at 3.00 Å), 1 Rh at 2.93 Å and 2 Tl at 3.00 Å", "Tl": "4 Rh at 3.00 Å, 8 Ce at 3.39 Å and 2 Tl at 3.66 Å"}, "lowest_mixture_of_other_formulas": [{"formula": "CeRhTl", "space_group": "Pnma", "share_of_atoms": 0.6, "formation_energy_eV_per_atom": -0.614, "structure_is_by_analogy": true}, {"formula": "CeRh", "space_group": "Cmcm", "share_of_atoms": 0.4, "formation_energy_eV_per_atom": -0.794, "structure_is_from": "the Materials Project"}], "energy_above_that_mixture_meV_per_atom": -43}, "notes_on_the_results": {"notes": ["The relaxed crystal is itself among the listed phases, one built by analogy with a form of Ce₂Rh₂In.", "The magnetic order is undecided, since the lowest states are too close to rank with confidence. DFT often gives a metal weak moments that the real one lacks, so this one's may not be real.", "Spin–orbit coupling takes its largest spin moment from 0.27 to 0.12 μB."]}, "run_times": {"relaxation_and_ground_state": ["The learned potential PET-MAD, first guess at the structure, which DFT may not use (10 atoms): 13 s on 4 vCPUs (AMD EPYC).", "Our DFT code, r²SCAN single point, 6 runs (10 atoms): from 5 s (160 k-points, light settings) to 18 s (160 k-points, spin-polarised, light settings) on 4 vCPUs (AMD EPYC), summing to 60 s.", "Our DFT code, r²SCAN single point, 5 runs (spin-polarised): from 8 s (10 atoms, 400 k-points) to 28 s (10 atoms, 448 k-points) on 16 vCPUs, summing to 78 s.", "Our DFT code, r²SCAN relaxation (10 atoms, 180 k-points, spin-polarised, 5 steps): 47 s on 16 vCPUs (Intel Xeon).", "Our DFT code, r²SCAN single point, 2 runs (10 atoms, 160 k-points, spin-polarised, light settings): 3.1 to 5.2 min each on 4 vCPUs (AMD EPYC).", "Our DFT code, r²SCAN single point, 5 runs (20 atoms, 96 k-points, spin-polarised, light settings): 75 s to 5.2 min each on 16 vCPUs, summing to 15 min.", "Our DFT code, r²SCAN single point with band energies (20 atoms, 224 k-points, bands at 99 k-points, spin-polarised): 66 s on 16 vCPUs (Intel Xeon).", "Our DFT code, r²SCAN single point with density of states (20 atoms, 72 k-points, 576-point k-mesh for the density of states, spin-polarised): 18 s on 16 vCPUs (AMD EPYC).", "Our DFT code, r²SCAN+SOC single point with density of states (20 atoms, 72 k-points, 576-point k-mesh for the density of states): 1.8 min on 16 vCPUs (AMD EPYC).", "Together these used 6.1 vCPU-hours."]}}